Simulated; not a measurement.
{"formula": "NaAu2", "space_group": "Fd-3m", "property": "electron–phonon coupling and superconductivity", "method": {"name": "Harmonic phonons and their coupling to the electrons by linear response in PBEsol, with spin–orbit coupling, and then the isotropic Eliashberg equations, with an assumed μ* of 0.13, the conventional value (arXiv:cond-mat/9604124), which we take at the phonons' root mean square energy", "program": "dft", "known_error": "In our tests on 11 heavy superconductors it gave 0.4 to 3.4 times the measured transition temperatures, and typically 0.8 times."}, "notes": ["The mesh of phonons stands for a supercell 11 Å wide. The electrons' smearing of 0.4 eV, with which the phonons were calculated, can hide a weak charge-density wave. For the sums over the Fermi surface, the phonons and their coupling were interpolated onto a much denser mesh.", "A transition temperature of zero means that none was found down to 0.1 K.", "It's in PBEsol since we don't run r²SCAN's linear response with spin–orbit coupling."], "caution": "Some of these results are doubtful; see the notes after them.", "structure": {"origin_choice": 2, "cell": {"a": 7.846}, "sites": [["Na", "8a", 0.125, 0.125, 0.125], ["Au", "16d", 0.5, 0.5, 0.5]], "relaxed_in": "r²SCAN", "starting_structure": "a measured one from the Crystallography Open Database"}, "values": {"electron_phonon_coupling_lambda": 0.23, "lambda_by_the_element_that_moves": {"Na": 0.02, "Au": 0.21}, "three_lowest_branches_share_of_lambda_percent": 35, "most_strongly_coupled_share_of_the_zone_that_gives_half_of_lambda_percent": 46, "superconducting_temperature_K": 0.0, "superconducting_temperature_at_other_mu_star_K": {"0.10": 0, "0.16": 0}, "superconducting_temperature_anisotropic_K": 0.0, "sommerfeld_coefficient_with_phonon_enhancement_mJ_per_K2_per_mol_of_formula_units": 2.2, "states_of_both_spins_at_fermi_level_per_eV_per_atom": 0.25, "plasma_energy_eV": 5.4, "root_mean_square_fermi_speed_1e6_m_per_s": 0.93, "coupling_weighted_logarithmic_mean_phonon_energy_meV": 8.6, "coupling_weighted_root_mean_square_phonon_energy_meV": 10, "lambda_times_mean_square_phonon_energy_meV2": 25, "phonon_energy_below_which_half_of_lambda_lies_meV": 8.0, "highest_phonon_energy_meV": 26}, "ground_state": {"method": "r²SCAN", "program": "dft", "energy_above_hull_meV_per_atom": 0, "magnetic_order": "none"}, "notes_on_the_results": {"notes": ["The values aren't for the structure given, but for the one to which it relaxes again in PBEsol without spin–orbit coupling, where its volume is 1.8% smaller.", "With an eighth of the points on the mesh for the Fermi surface, λ comes out 6% higher. That is usually mostly the coarser mesh's own error, and no error bar. The full mesh's density of states is within 3% of the converged one. The phonons' own mesh wasn't refined.", "The remaining notes are on the crystal's structure and ground state.", "Learned potentials relaxed some other structures of this formula and put them higher, and DFT didn't calculate them, so one may still be lower."]}, "run_times": {"this_property": ["PBEsol single point, 2 runs (6 atoms): 5 s (4×4×4 k-mesh) and 8 s (9×9×9 k-mesh) on 4 vCPUs (Intel Xeon).", "PBEsol relaxation (6 atoms, 7×7×7 k-mesh, 5 steps): 11 s on 4 vCPUs (Intel Xeon).", "PBEsol+SOC DFPT electron–phonon coupling with its ground state, Boltzmann resistivity and Eliashberg equations (6 atoms, 6×6×6 k-mesh, 2×2×2 q-mesh, 16×16×16 fine k- and q-mesh): 7.1 min on 60 vCPUs (Intel Xeon).", "Together these used 7.2 vCPU-hours."]}}